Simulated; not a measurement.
{"formula": "W2Te3Se", "space_group": "P-6m2", "property": "refractive index and optical absorption", "method": {"name": "r²SCAN+rVV10 by independent particles, moved to HSE06's gap, without excitons, local fields, phonons or spin–orbit coupling", "program": "dft", "known_error": "In our test on PbTe, whose gap spin–orbit coupling nearly closes, this method falsely made it a solar cell of 28% efficiency."}, "notes": ["Local fields would lower the index and the absorption most for light polarised perpendicular to its layers. In our tests on four layered semiconductors, that index less the one within the layers was 0.2 to 0.6 too high, so a large birefringence may be half the real one, and a small one many times too small or of the wrong sign. If p, d or f levels of W and Te form a band edge, spin–orbit coupling mixes them, which can brighten a weak or forbidden transition, though not one that parity forbids, and can shrink the spread between polarisations.", "The remaining notes are on the crystal's structure and ground state.", "The ground state's two gaps alone don't show whether spin–orbit coupling has inverted the bands.", "With spin–orbit coupling a gap in r²SCAN+rVV10 is usually too narrow, unless the bands are inverted, so it needn't be nearer the real one than the gap without."], "caution": "Some of these results are doubtful; see the notes after them.", "structure": {"cell": {"a": 3.473, "c": 27.937}, "sites": [["W", "1a", 0, 0, 0], ["W", "1b", 0, 0, 0.5], ["W", "2h", "1/3", "2/3", 0.2433], ["Te", "2g", 0, 0, 0.1779], ["Te", "2g", 0, 0, 0.3086], ["Te", "2h", "1/3", "2/3", 0.4347], ["Se", "2h", "1/3", "2/3", 0.0576]], "relaxed_in": "r²SCAN+rVV10", "starting_structure": "a calculated one from the Alexandria database"}, "values": {"refractive_index_at_long_wavelengths": 3.76, "electronic_permittivity": 14.1, "refractive_index_at_589_nm": 4.3, "refractive_index_at_589_nm_by_polarisation": {"across c": 4.58, "along c": 3.75}, "birefringence_at_long_wavelengths": 0.755, "birefringence_at_589_nm": 0.83, "abbe_number": null, "onset_of_direct_absorption_at_1_per_μm_eV": 1.39, "onset_above_band_gap_eV": 0.82, "onset_of_direct_absorption_at_10_per_μm_eV": 1.75, "direct_absorption_at_589_nm_per_μm": 23, "efficiency_of_an_ideal_solar_cell_0.5_μm_thick_by_direct_absorption_percent": 9.1}, "ground_state": {"method": "r²SCAN+rVV10", "program": "dft", "energy_above_hull_meV_per_atom": 49, "magnetic_order": "none"}, "notes_on_the_results": {"notes": ["Spin–orbit coupling takes much of HSE06's gap, so this spectrum, which lacks it, may be far from the real one.", "Every transition is moved up by 0.23 eV, which makes the least direct gap 0.57 eV, as in HSE06. That is also its band gap.", "The transition across r²SCAN+rVV10's least direct gap, at K, is forbidden or nearly so: its Kane energy 2|p|²/m is under 0.01 eV. The first transition at that point whose mean Kane energy is 1 eV or more lies 0.83 eV higher.", "Direct absorption that is under 1 per μm, but can still matter in a thick piece, begins at the least direct gap of 0.57 eV.", "Some polarisation reaches 1 per μm at 1.39 eV, and at 1.80 eV all of them do, a spread of 0.41 eV. By axis, it is first reached at 1.39 eV across c and 1.80 eV along c.", "Up to 8 eV, the mean ε₂, smoothed by 0.1 eV, has peaks of 16 at 2.7 eV and 17 at 4.4 eV.", "Light of 589 nm lies above the direct gap, so the index there is the real part of a complex one, which we haven't tested and which can change fast with the wavelength. The mean index doesn't rise from 656 nm to 486, where it is 4.58 and 4.57, so it has no Abbe number.", "Sunlight (AM1.5G) offers 63.7 mA/cm² above the band gap of 0.57 eV, of which a film 500 nm thick on a mirror, with no reflection at its front, absorbs 34.2. With only the radiative loss of a perfect absorber with that gap, a film's efficiency would be 9.1%.", "Spin–orbit coupling, which is left out, narrows the least direct gap by 0.28 eV, and may move the onsets by as much. A solar cell's efficiency could be far from this one.", "Spin–orbit coupling may invert these bands, which would make this spectrum's edge false.", "The onsets share the error of HSE06's gap. In our tests on 27 semiconductors to which it gave under 1 eV, HSE06 missed the measured gap by 0.2 eV on average.", "The remaining notes are on the crystal's structure and ground state.", "Another structure of this formula, one from OQMD in space group Pm, lies 32 meV per atom below the crystal.", "In r²SCAN+rVV10, a gap as narrow as this crystal's is often half the real one, or less."]}, "run_times": {"this_property": ["HSE06 single point with band energies (12 atoms, 64 k-points, bands at 4 k-points): 49 s on 16 vCPUs (AMD EPYC).", "HSE06 single point (12 atoms, 64 k-points): 28 s on 16 vCPUs (AMD EPYC).", "r²SCAN+rVV10 single point with independent-particle optics (12 atoms, 200 k-points, 166 bands, k·p interpolation between the k-points): 2.1 min on 4 vCPUs (AMD EPYC).", "r²SCAN+rVV10 single point with independent-particle optics (12 atoms, 200 k-points, 1 k-point for the optics, 36 empty bands): 69 s on 4 vCPUs (AMD EPYC).", "Together these used 34 vCPU-minutes."]}}